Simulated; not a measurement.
{"material": "P4/mmm FeNi(101) on Pnma Fe₃C(010)", "family": "joints between two conductors", "design": {"substrate": "Fe3C", "film": "FeNi", "fit": 1}, "method": "One abrupt interface between two stoichiometric slabs in vacuum, at 0 K, with the film strained to the substrate. Indices are on the axes of each space group's standard setting. Each crystal was relaxed beforehand in r²SCAN+rVV10 in VASP. The learned potential PET-MAD ranked its faces and endings, and with D3 chose the arrangement, and but for magnetic metals and some other magnets set the film's thinning and inner displacements and each slab's far face, which DFT holds as they are. r²SCAN+rVV10 in our DFT code (PAW, 480 eV, dipole correction) relaxed up to 6 Å on each side of the interface, and the same atoms of each slab alone, for up to three pairs of endings. The values are those of the pair with the highest work of separation less the cost of its two cuts, which is the potential's less what the bare slabs gain in DFT.", "check_against_measurements": {"summary": "The works were compared with published values for 30 pairs. The 6 pairs of solid elements, whose values rest on estimated surface energies, were 0.27 J/m² off (root mean square), but the 24 of a metal on a carbide, nitride or boride, mostly measured as liquid drops and then raised by 28% (the median by which the solid metals' calculated surface energies exceed their liquids' measured surface tensions), were 1.3 J/m² too high on average, and their differences hardly beat predicting none (1.15 against 1.26 J/m²). The work functions of 41 faces, nearly all of elements, were 0.31 eV off, and 0.11 eV too low on average. Works between other compounds, and the distance, are unchecked. About a fifth of the library was added after this comparison: most of its magnets, ordered alloys and semimetals, every crystal of over 24 atoms, and those with Pr, Nd or a noble gas.", "properties": {"work of separation": {"bar": "missed, with an error in a change of 1.18 J/m², against a bar of 0.45 and 1.44 for predicting no change", "least_change_taken_as_resolved": "1.45 J/m²"}, "contact potential": {"bar": "missed, with an error in a change of 0.41 eV, against a bar of 0.30 and 0.82 for predicting no change", "least_change_taken_as_resolved": "0.45 eV"}}}, "warnings": ["r²SCAN often makes a magnetic metal's moments too large, as it may Fe₃C's.", "r²SCAN often makes a magnetic metal's moments too large, as it may FeNi's.", "Only one relative direction of the two magnets' spins was tried, with their net moments parallel.", "Nothing tests how far the two crystals would react in time, or whether this interface could be grown. Other faces, endings or oxygen contents can give very different values."], "substrate": {"formula": "Fe3C", "space_group": "Pnma", "lattice_lengths_A": [5.168, 6.52, 4.538], "face": "(010)", "cells_in_the_ending": 1, "outer_planes_before_relaxing": "Fe₂, Fe₂ at 0.8 Å, Fe₂C₂ at 2.0 Å", "on_the_relaxed_bare_face": "each element's outermost atom lies at a depth of 0.0 Å for Fe and 2.1 Å for C", "bare_work_function_eV": 4.37}, "film": {"formula": "FeNi", "space_group": "P4/mmm", "lattice_lengths_A": [2.498, 2.498, 3.536], "face": "(101)", "cells_in_the_ending": 1, "outer_planes_before_relaxing": "FeNi, FeNi at 2.0 Å", "on_the_relaxed_bare_face": "each element's outermost atom lies at a depth of 0.0 Å for Fe and 0.0 Å for Ni", "note": "The lattice lengths are the unstrained crystal's, and the bare levels the strained film's.", "bare_work_function_eV": 4.78}, "fit": "2 cells of FeNi(101) on 1 of Fe₃C(010), with [10-1] along [001], in 23.5 Å² and 56 atoms; the film is strained by +4.8% and +3.4% in the plane and −4.5% along its normal", "values": {"work_of_separation_J_per_m2": 4.6, "shortest_distance_across_A": 2.36, "contact_potential_eV": 0.41}, "standard_errors": {}, "definitions": {"work_of_separation_J_per_m2": "The energy to part the interface into two relaxed slabs, with the film still strained.", "shortest_distance_across_A": "The shortest distance between an atom of the substrate and one of the film.", "contact_potential_eV": "The film's work function less the substrate's, on the bare faces that join."}, "search": ["the learned potential PET-MAD, with D3's dispersion, relaxed 30 placings of 3 pairs of endings, and has a work of separation of 6.25 J/m² for this one", "Fe₃C ends, before relaxing and in one cell of its face, in Fe₂, Fe₂ at 0.8 Å, Fe₂C₂ at 2.0 Å", "FeNi ends, before relaxing and in one cell of its face, in FeNi, FeNi at 2.0 Å", "FeNi's (101) is (111) on the fcc-like axes that are often used for it", "the potential has no spin, and was given Cr in place of Fe", "in the search, magnetic Fe₃C kept its bulk's structure throughout", "in the search, magnetic FeNi kept its bulk's structure throughout"], "other_endings": ["in the same DFT with Fe₃C ending in Fe₂C₂, Fe₂ at 1.2 Å, Fe₂ at 2.0 Å, which ranks 0.43 J/m² behind: contact potential +0.58 eV and work of separation 3.52 J/m², with a bare work function of 4.20 eV for Fe₃C and Fe–C nearest across (its joined cell's furthest atom, of Fe, moved 1.64 Å; less sure, for a rearranged joined cell)", "in the same DFT with Fe₃C ending in Fe₂, Fe₂C₂ at 1.2 Å, Fe₂ at 2.5 Å, which ranks 0.52 J/m² behind: contact potential +0.56 eV and work of separation 4.16 J/m², with a bare work function of 4.22 eV for Fe₃C and Fe–Fe nearest across (its joined cell's furthest atom, of Ni, moved 0.37 Å)"], "bonding": "shortest distance across 2.36 Å (Fe–Fe, the film's atom first); contacts within 1.17 times their covalent radii and 0.7 Å of both atoms' shortest: Fe–Fe 21.3 per nm² at 2.36–2.89 Å, Ni–Fe 25.6 per nm² at 2.37–2.73 Å", "magnetism": ["bulk Fe₃C is ferromagnetic, with 2.4 to 2.5 µB on Fe and 7.0 µB for each formula unit, which came lowest from 7 collinear starts in VASP's r²SCAN before it was relaxed, by 139 meV for each magnetic atom; longer and non-collinear orders weren't tried, and the real crystal's may differ", "in our DFT code's spheres, which differ from VASP's, its magnetic atoms nearest the interface have 2.6 to 2.8 µB on Fe, against 2.5 to 3.0 µB on Fe at the bare face; inside the slab they have 2.3 to 2.4 µB on Fe", "bulk FeNi is ferromagnetic, with 2.9 µB on Fe and 0.7 µB on Ni and 3.5 µB for each formula unit, which came lowest from 10 collinear starts in VASP's r²SCAN before it was relaxed, by 135 meV for each magnetic atom; longer and non-collinear orders weren't tried, and the real crystal's may differ", "in our DFT code's spheres, which differ from VASP's, its magnetic atoms nearest the interface have 2.9 to 3.0 µB on Fe and 0.9 µB on Ni, against 3.2 µB on Fe and 0.8 µB on Ni at the bare face; inside the slab they have 3.0 µB on Fe and 0.8 µB on Ni", "with spins started as in the bulk, the joined cell has 101.2 µB, and its parts 101.9"], "moments_of_the_structures_atoms_bohr_magnetons": [2.67, 2.67, -0.21, -0.21, 2.36, 2.36, 2.25, 2.25, 2.45, 2.45, -0.17, -0.17, 2.32, 2.32, 2.3, 2.3, 2.45, 2.45, -0.17, -0.17, 2.28, 2.25, 2.3, 2.23, 2.31, 2.31, -0.17, -0.17, 2.65, 2.61, 2.77, 2.84, 3.15, 0.82, 2.99, 0.82, 3.01, 0.79, 3.02, 0.79, 3.02, 0.85, 2.95, 0.89, 3.15, 0.82, 2.99, 0.82, 3.01, 0.79, 3.02, 0.79, 3.01, 0.83, 2.94, 0.86], "structure": {"cell_A": [[4.538, 0.0, 0.0], [0.0, 5.168, 0.0], [0.0, 0.0, 38.4]], "symbols": "Fe Fe C C Fe Fe Fe Fe Fe Fe C C Fe Fe Fe Fe Fe Fe C C Fe Fe Fe Fe Fe Fe C C Fe Fe Fe Fe Fe Ni Fe Ni Fe Ni Fe Ni Fe Ni Fe Ni Fe Ni Fe Ni Fe Ni Fe Ni Fe Ni Fe Ni", "substrate_atoms": 32, "positions_from_the_learned_potential_A": [[3.8, 4.97, 7.56], [3.01, 2.39, 7.56], [0.28, 3.23, 7.56], [1.99, 0.65, 7.56], [0.74, 1.68, 8.79], [1.53, 4.26, 8.79], [3.8, 3.49, 9.59], [3.01, 0.91, 9.59], [0.74, 0.2, 10.82], [1.53, 2.78, 10.82], [4.26, 1.94, 10.82], [2.55, 4.52, 10.82], [3.01, 0.91, 12.05], [3.8, 3.49, 12.05], [1.53, 4.26, 12.85], [0.74, 1.68, 12.85], [3.8, 4.97, 14.08], [3.01, 2.39, 14.08], [0.28, 3.23, 14.08], [1.99, 0.65, 14.08], [0.74, 1.68, 15.31], [1.53, 4.26, 15.31], [3.8, 3.49, 16.11], [3.01, 0.91, 16.11], [0.74, 0.2, 17.34], [1.53, 2.78, 17.34], [4.26, 1.94, 17.34], [2.55, 4.52, 17.34], [3.01, 0.91, 18.57], [3.8, 3.49, 18.57], [1.53, 4.26, 19.37], [0.74, 1.68, 19.37], [3.01, 0.47, 30.84], [0.74, 4.34, 30.84], [4.52, 0.47, 28.89], [2.26, 4.34, 28.89], [1.5, 0.47, 26.94], [3.77, 4.34, 26.94], [3.01, 0.47, 24.99], [0.74, 4.34, 24.99], [4.52, 0.47, 23.05], [2.25, 4.34, 23.05], [1.49, 0.47, 21.1], [3.76, 4.34, 21.1], [3.01, 3.05, 30.84], [0.74, 1.76, 30.84], [4.52, 3.05, 28.89], [2.26, 1.76, 28.89], [1.5, 3.05, 26.94], [3.77, 1.76, 26.94], [3.01, 3.05, 24.99], [0.74, 1.76, 24.99], [4.52, 3.05, 23.05], [2.25, 1.76, 23.05], [1.49, 3.05, 21.1], [3.76, 1.76, 21.1]], "relaxed_positions_A": [[3.8, 4.97, 7.56], [3.01, 2.39, 7.56], [0.28, 3.23, 7.56], [1.99, 0.65, 7.56], [0.74, 1.68, 8.79], [1.53, 4.26, 8.79], [3.8, 3.49, 9.59], [3.01, 0.91, 9.59], [0.74, 0.2, 10.82], [1.53, 2.78, 10.82], [4.26, 1.94, 10.82], [2.55, 4.52, 10.82], [3.01, 0.91, 12.05], [3.8, 3.49, 12.05], [1.53, 4.26, 12.85], [0.74, 1.68, 12.85], [3.8, 4.97, 14.08], [3.01, 2.39, 14.08], [0.28, 3.23, 14.08], [1.99, 0.65, 14.08], [0.73, 1.68, 15.28], [1.53, 4.26, 15.28], [3.76, 3.48, 16.16], [3.01, 0.89, 16.18], [0.71, 0.21, 17.26], [1.47, 2.8, 17.28], [4.25, 1.92, 17.34], [2.49, 4.51, 17.32], [3.14, 0.77, 18.72], [3.61, 3.36, 18.68], [1.29, 4.35, 19.25], [0.94, 1.77, 19.3], [3.06, 0.58, 30.96], [0.79, 4.46, 30.96], [4.57, 0.58, 29.01], [2.3, 4.46, 29.01], [1.54, 0.58, 27.06], [3.81, 4.46, 27.06], [3.13, 0.58, 25.08], [0.83, 4.46, 25.06], [4.56, 0.6, 23.03], [2.34, 4.46, 23.13], [1.71, 0.56, 21.22], [3.85, 4.5, 20.89], [3.06, 3.17, 30.96], [0.79, 1.87, 30.96], [4.57, 3.17, 29.01], [2.3, 1.87, 29.01], [1.54, 3.17, 27.06], [3.81, 1.87, 27.06], [3.13, 3.16, 25.08], [0.83, 1.88, 25.07], [4.56, 3.19, 23.03], [2.33, 1.87, 23.14], [1.7, 3.12, 21.21], [3.81, 1.92, 20.99]], "largest_force_eV_per_A": 0.075}, "run_times": ["structure search with the learned potential PET-MAD and D3 (56 atoms): 101 s on 16 vCPUs (AMD EPYC).", "r²SCAN+rVV10 relaxation of a slab in our DFT code, 8 runs (24 to 56 atoms): 90 to 1,300 s each on 16 vCPUs (AMD EPYC).", "r²SCAN+rVV10 single point of a slab in our DFT code, 7 runs (24 to 56 atoms): 51 to 329 s each on 16 vCPUs (AMD EPYC, Intel Xeon)."]}